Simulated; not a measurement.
{"formula": "HfFe2Si2", "space_group": "Pbcm", "property": "relaxed structure and formation energy", "method": {"name": "r²SCAN", "program": "dft", "known_error": "On magnetic metals in our tests, it missed measured formation enthalpies by 0.08 eV per atom and volumes by 2% on average."}, "notes": ["A learned potential took the relaxation's first steps, and DFT finished it. No distortion of lower symmetry was looked for, except any that an order of spins or orbitals brings, so the crystal may be unstable against one.", "The values with spin–orbit coupling rest on a further run, with no atom moved and the spins started along c. All the others leave it out.", "The hull is built from a list of measured and predicted phases of these elements, in the same method. Most of those were relaxed by a learned potential and then loosely by DFT, which in a few left the potential's cell as it was.", "In our tests the cohesive energies of 22 transition metals missed by 0.4 eV per atom on average, and a compound carries its elements' errors in proportion.", "The states at the Fermi level are averaged over about 0.1 eV.", "A label such as Fe1 counts that element's sites, in the structure's order.", "The formation energy is relative to hcp Hf, ferromagnetic bcc Fe and diamond Si.", "r²SCAN puts the magnetic metals Cr, Fe and Co too low in energy beside many of their compounds, so one that has been made can seem unstable, most of all where that element is among its competing phases. In our tests, the formation energies of CoSb, Co₂P, Zr₂Co, HfCo₂, FeGe, FeSi and Cr₃Si lay about 0.1 to 0.2 eV per atom above measured ones, but those of Pt's alloys with Cr or Fe (CrPt₃, FePt, FePt₃ and Fe₃Pt) lay about as far below.", "r²SCAN can give a metal moments that are too large, or that the real one lacks, and can choose the wrong order."], "structure": {"cell": {"a": 7.42, "b": 7.1, "c": 4.992}, "sites": [["Hf", "4d", 0.2476, 0.1005, 0.25], ["Fe", "4c", 0.6135, 0.25, 0], ["Fe", "4d", 0.1103, 0.4865, 0.25], ["Si", "4c", 0.9425, 0.25, 0], ["Si", "4d", 0.4162, 0.4501, 0.25]], "relaxed_in": "r²SCAN", "before_relaxation": {"source": "a calculated one from the Materials Project", "space_group": "Pbcm", "cell": {"a": 7.43, "b": 7.027, "c": 5.024}, "sites": [["Hf", "4d", 0.2487, 0.0933, 0.25], ["Fe", "4c", 0.61, 0.25, 0], ["Fe", "4d", 0.1084, 0.4833, 0.25], ["Si", "4c", 0.9437, 0.25, 0], ["Si", "4d", 0.4143, 0.4511, 0.25]]}}, "values": {"formation_energy_eV_per_atom": -0.535, "energy_above_hull_meV_per_atom": 0, "cohesive_energy_eV_per_atom": 5.54, "band_gap_eV": 0.0, "states_at_fermi_level_per_eV_per_atom": 0.49, "unenhanced_sommerfeld_coefficient_mJ_per_K2_per_mol_of_atoms": 1.14, "density_g_per_cm3": 8.75, "volume_Å3_per_atom": 13.15, "magnetic_order": "antiferromagnetic", "kind_of_order_is_decided_in_this_method": true, "net_moment_μB_per_formula_unit": 0.0, "formation_energy_with_spin_orbit_eV_per_atom": -0.536, "band_gap_with_spin_orbit_eV": 0.0, "states_at_fermi_level_with_spin_orbit_per_eV_per_atom": 0.48, "dimensions_of_bonding": 3, "is_polar": false, "nearest_neighbours_Å": {"Fe–Si": 2.28, "Hf–Si": 2.71}, "neighbours": {"Hf": "8 Si at 2.71 to 3.12 Å, 8 Fe at 2.77 to 3.17 Å and 2 Hf at 3.28 Å", "Fe1": "5 Si (2 at 2.39, 1 at 2.44 and 2 at 2.48 Å), 2 Fe at 2.50 Å and 4 Hf (2 at 2.97 and 2 at 3.17 Å) [2 more Fe at 3.04 Å]", "Fe2": "5 Si (3 at 2.28 and 2 at 2.43 Å) and 4 Hf (2 at 2.77, 1 at 2.78 and 1 at 2.92 Å)", "Si1": "5 Fe (2 at 2.28, 2 at 2.43 and 1 at 2.44 Å), 2 Si at 2.50 Å and 4 Hf (2 at 2.79 and 2 at 3.12 Å)", "Si2": "5 Fe (1 at 2.28, 2 at 2.39 and 2 at 2.48 Å) and 4 Hf (1 at 2.71, 1 at 2.78 and 2 at 2.81 Å)"}, "lowest_mixture_of_other_formulas": [{"formula": "HfFe6Si6", "space_group": "P6/mmm", "share_of_atoms": 0.52, "formation_energy_eV_per_atom": -0.368, "structure_is_by_analogy": true}, {"formula": "HfFeSi", "space_group": "P-62m", "share_of_atoms": 0.48, "formation_energy_eV_per_atom": -0.669, "structure_is_by_analogy": true}], "energy_above_that_mixture_meV_per_atom": -23}, "notes_on_the_results": {"notes": ["Learned potentials relaxed some other structures of this formula and put them higher, and DFT didn't calculate them. The nearest is in space group I4/mmm, and is estimated to lie about 65 meV per atom higher.", "The relaxed crystal is itself among the listed phases, one from the Materials Project, and the Materials Project or the COD lists a sample in its space group."]}, "run_times": {"relaxation_and_ground_state": ["r²SCAN single point, 3 runs (20 atoms): from 21 s (128 k-points, light settings) to 2.2 min (54 k-points, spin-polarised) on 4 vCPUs (AMD EPYC), summing to 3.5 min.", "r²SCAN single point, 45 runs (spin-polarised): from 29 s (20 atoms, 120 k-points, light settings) to 15 min (40 atoms, 64 k-points, light settings) on 16 vCPUs, summing to 2.6 h.", "r²SCAN single point, 7 runs (20 atoms, 128 k-points, spin-polarised, light settings): 3.6 to 6.1 min each on 32 vCPUs (AMD EPYC), summing to 32 min.", "r²SCAN relaxation, 5 runs (spin-polarised): from 2.3 min (20 atoms, 144 k-points, 7 steps) to 16 min (40 atoms, 72 k-points, 7 steps) on 16 vCPUs, summing to 33 min.", "r²SCAN single point with band energies (20 atoms, 350 k-points, bands at 176 k-points, spin-polarised): 6.0 min on 16 vCPUs (AMD EPYC).", "r²SCAN single point with density of states (20 atoms, 64 k-points, 512-point k-mesh for the density of states, spin-polarised): 2.1 min on 16 vCPUs (AMD EPYC).", "r²SCAN+SOC single point with density of states (20 atoms, 64 k-points, 512-point k-mesh for the density of states): 20 min on 16 vCPUs (AMD EPYC).", "Together these used 75 vCPU-hours."]}}